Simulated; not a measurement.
{"step": "Ta(CH3)2Cl2* → Ta(CH3)2Cl* + Cl*", "face": "ε-TaN(10-11)", "about": "Part of a network of reactions for the thermal atomic layer deposition of TaN on itself. The slab was cut from the crystal at rev-vdW-DF2's lattice (a = 5.210, c = 2.913 Å), and is 9.2 Å thick, with its lowest 58% of atoms held and N outermost. In rev-vdW-DF2 it had the lowest surface energy of 12 endings with the film's own formula, of 4 low-index faces that aren't polar, each in its smallest cell. In rev-vdW-DF2's tests of this slab with Cl, CO and an adatom, a finer k-mesh than the energies' moved an energy of adsorption by up to 0.02 eV (0.7%), a wider cell (where the site was the same) by 0.006 eV (0.3%), and more held layers by 0.03 eV (1.1%), where the percentages are of those energies' mean size. Vibrations are taken on a rigid slab, so by the reduced mass the stretch of a bond to one of its N, other than H's, can be a quarter or more too low. The film is taken to be this form of the crystal, though it may grow in another, or be amorphous.", "method": "Plane-wave PAW DFT in our DFT code. rev-vdW-DF2 made the structures and vibrations, from starts that learned potentials proposed, and r²SCAN+rVV10, optB88-vdW and RPBE are single points on those structures. optB88-vdW is close kin to rev-vdW-DF2, so their agreement shows little, and RPBE has no dispersion, so it binds large fragments too weakly. A star marks what is adsorbed. Each fragment is alone in its cell on a clean face, where a film that grows is crowded and rough. Energies are electronic, with no zero-point energy unless they say so. The slab is Ta48N48, with its lowest 56 atoms held, in a cell of 1.12 nm² by 27.5 Å, with a dipole correction. Its k-mesh is 2×2 shifted for structures and 3×3 shifted for energies, which are extrapolated from a Gaussian smearing of 0.2 eV. Each energy had a search for lower electronic states. rev-vdW-DF2's also tested for a magnet, and the other methods have spin only where it found one. Wavenumbers are with the slab held still, so by the reduced mass the stretch of a bond to one of its atoms is too low, by up to about half where that atom is much the lighter. Reactants and products are each at their lowest found, and apart, from runs that aren't among those timed here. Atoms count as bonded within 1.22 times the sum of their covalent radii plus 0.1 Å, and hollows of different stacking aren't told apart.", "search": "The learned potential PET-MAD began 18 scans and 40 guesses with the bonds half made, and refined the lowest, which it also tried at 24 other places. Another learned potential climbed from 32 copies of the lowest tops. DFT tried 3 of the lowest paths, and a lower one may exist. Moves between sites and conformers are taken to be faster than the step. One calculator jumped between all these structures, which is the likely cause of any warning on its trajectory's energy.", "known_errors": ["Against 15 barriers of small molecules on Ru, Rh, Ir and NiAl, derived from measurements (three are those of functionals that match molecular beams, one of them RPBE), the mean absolute error was 0.41 eV (46% of the mean size) in rev-vdW-DF2, 0.50 (55%) in r²SCAN+rVV10, 0.35 (39%) in optB88-vdW and 0.16 (18%) in RPBE. On average rev-vdW-DF2 put the 7 from the gas 0.56 eV (77%) too low, the 5 splittings on the surface 0.29 eV (31%) too low and the 3 recombinations 0.28 eV (22%) too high. In rev-vdW-DF2, 29 differences between them of over 0.2 eV (0.87 on average) were 58% off, and 86% had the right sign. So rev-vdW-DF2 missed our pass mark (0.2 eV and 25%, with differences under 50% off and 85% right in sign). RPBE met it. Trends between faces are barely tested. No measured case had a halogen, a precursor or a large ligand, or was on Mo or a silicide.", "In all 26 whole reactions that were checked against tabulated enthalpies (of metal halides, carbonyls and RuO₄), all four methods put the way from the gaseous precursor to the film too far uphill, by a mean 1.6 to 1.9 eV a molecule (47% to 57% of the mean size). Their spread doesn't show this error, and how it's shared among the steps is unknown.", "A random 162 steps were searched again on PET-MAD alone, about three times as hard and from another seed. In rev-vdW-DF2 its top was over 0.1 eV lower (about 14% of a typical barrier) in 24, and that much higher in 11. Only 10 of the lower ones were converged saddles that lead to the products, and those were at most 0.5 eV lower.", "As a test of the program alone, VASP made r²SCAN+rVV10 single points on the same structures for 1099 steps of smaller fragments without spin. Its barriers differed from our DFT code's by a mean 0.004 eV (0.6% of their mean size), and by at most 0.03."], "outcome": "The top is a saddle that was converged on DFT's forces, with a negative curvature along its mode. DFT relaxations from its two sides gave the structures before and after it. Those could stop at 0.05 eV/Å, so either may be a shelf and no true minimum.", "top_above_the_reactants_eV": {"rev-vdW-DF2": 0.15, "r²SCAN+rVV10": 0.14, "optB88-vdW": 0.04, "RPBE": -0.09, "range": "0.24 eV, 229% of their mean size (0.11 eV without RPBE)"}, "reaction_energy_eV": {"rev-vdW-DF2": -0.8, "r²SCAN+rVV10": -0.81, "optB88-vdW": -0.8, "RPBE": -0.95, "range": "0.15 eV, 18% of their mean size (0.01 eV without RPBE)", "signs": "agree"}, "rates": {"about": "By transition-state theory, at kT/h over the highest in free energy of the top and the two sides, with no tunnelling, diffusion or count of equivalent paths. Where two fragments meet, a constant is per site, and is to be multiplied by both coverages. The adsorbate's atoms vibrate harmonically on a rigid slab, with imaginary modes and those under 50 cm⁻¹ raised to that, which understates the entropy of what is loosely bound.", "°C": [200, 300, 400], "forward": {"rev-vdW-DF2_zero_point_change_to_the_top_eV": -0.06, "rev-vdW-DF2_prefactor_over_the_top_at_300_°C_per_s": "3.0e+13", "log10_rate_constant_per_s": {"rev-vdW-DF2": [12.5, 12.7, 12.9], "r²SCAN+rVV10": [12.6, 12.8, 13.0], "optB88-vdW": [13.0, 13.1, 13.1], "RPBE": [13.0, 13.1, 13.1], "range": [0.5, 0.4, 0.2], "range_without_RPBE": [0.5, 0.4, 0.2]}}, "backward": {"rev-vdW-DF2_zero_point_change_to_the_top_eV": -0.04, "rev-vdW-DF2_prefactor_over_the_top_at_300_°C_per_s": "1.3e+13", "log10_rate_constant_per_s": {"rev-vdW-DF2": [3.3, 5.1, 6.4], "r²SCAN+rVV10": [3.4, 5.2, 6.4], "optB88-vdW": [3.9, 5.5, 6.6], "RPBE": [2.2, 4.1, 5.5], "range": [1.7, 1.4, 1.1], "range_without_RPBE": [0.6, 0.4, 0.2]}}}, "in_rev-vdW-DF2": {"apart": {"Ta(CH3)2Cl2*": "Ta to 2 N and 3 Ta; C to 1 Ta; H to 1 Ta; Cl to 1 Ta; Cl to 2 Ta", "Ta(CH3)2Cl*": "Ta to 2 N and 4 Ta; C to 1 Ta (×2); H to 1 Ta", "Cl*": "Cl to 2 Ta"}, "along_the_path": {"before": {"eV_against_the_top_on_the_structures_mesh": -0.11, "parting_Ta1–Cl11_Å": 2.75, "bonded": "Ta to 2 N and 3 Ta; C to 1 Ta; H to 1 Ta; Cl to 1 Ta; Cl to 2 Ta"}, "top": {"eV_against_the_top_on_the_structures_mesh": 0.0, "parting_Ta1–Cl11_Å": 3.12, "bonded": "Ta to 1 N and 3 Ta; Cl to 1 Ta; Cl to 2 Ta"}, "after": {"eV_against_the_top_on_the_structures_mesh": -0.76, "parting_Ta1–Cl11_Å": 4.22, "bonded": "Ta to 1 N and 4 Ta; C to 1 Ta; H to 1 Ta; Cl to 1 Ta; Cl to 2 Ta"}}, "at_the_top": {"bonds_to_the_slab_Å": {"Ta1–N(s)": [2.05], "Ta1–Ta(s)": [2.7, 3.43, 3.65], "Cl10–Ta(s)": [2.5], "Cl11–Ta(s)": [2.54, 2.78]}, "own_bonds_Å": {"Ta1–C2": 2.17, "Ta1–C6": 2.16, "Ta1–Cl10": 2.54}, "bader_charge_e": -0.39, "bader_charges_e": {"Ta1": 1.84, "C2": -0.49, "C6": -0.44, "Cl10": -0.64, "Cl11": -0.66}, "work_function_eV": {"clean": 4.28, "with_it": 4.28}, "d_band_centre_of_the_bonded_atoms_when_clean_eV": 0.88, "largest_move_of_a_slab_atom_Å": 0.18, "wavenumbers_cm-1": "25i 68 81 85 118 134 135 145 150 175 192 204 218 233 267 452 485 518 553 576 603 1157 1165 1346 1359 1367 1377 2844 2876 2920 2936 2959 2980", "structure_Å": "Ta1 0.00 0.00 1.35; C2 1.45 1.29 2.33; H3 1.92 0.74 3.17; H4 2.29 1.73 1.75; H5 0.87 2.12 2.75; C6 -0.99 -1.19 2.86; H7 -1.93 -1.67 2.54; H8 -0.28 -2.00 3.12; H9 -1.21 -0.62 3.78; Cl10 -1.95 1.55 1.81; Cl11 2.74 -1.49 1.37; Ta(s) -0.37 -0.12 -1.33; Ta(s) -1.55 2.45 -0.49; Ta(s) -1.59 -2.67 -0.57; N(s) 0.06 -1.68 0.16; Ta(s) 1.57 -2.75 -0.82; Ta(s) 3.82 -0.16 -0.50"}}, "notes": ["In RPBE the top lies below the reactants or the products, so the barrier is only the rise to the higher of those."], "run_times": ["a search for a fragment's poses with the learned potential PET-MAD (107 atoms): 729 s on 16 vCPUs (Intel Xeon).", "a search for a step's saddles with the learned potential PET-MAD (107 atoms): 784 s on 16 vCPUs (AMD EPYC).", "rev-vdW-DF2 search for a saddle and its ends in our DFT code, with the learned potential PET-MAD choosing the steps (107 atoms): 3,600 s on 16 vCPUs (Intel Xeon).", "rev-vdW-DF2 relaxation of a slab in our DFT code (96 atoms): 72 s on 16 vCPUs (AMD EPYC).", "rev-vdW-DF2 single point on a slab in our DFT code, with a search for lower electronic states, 3 runs (96 to 107 atoms): 88 to 2,501 s each on 16 vCPUs (AMD EPYC, Intel Xeon).", "r²SCAN+rVV10 single point on a slab in our DFT code, with a search for lower electronic states, 2 runs (96 to 107 atoms): 280 to 910 s each on 16 vCPUs (AMD EPYC, Intel Xeon).", "optB88-vdW single point on a slab in our DFT code, with a search for lower electronic states, 2 runs (96 to 107 atoms): 127 to 171 s each on 16 vCPUs (AMD EPYC, Intel Xeon).", "RPBE single point on a slab in our DFT code, with a search for lower electronic states, 2 runs (96 to 107 atoms): 103 to 280 s each on 16 vCPUs (Intel Xeon).", "searches for saddles and their ends with a learned potential, and not DFT (107 atoms): 40 s on one shared H100.", "rev-vdW-DF2 force constants of an adsorbate by finite differences in our DFT code, 2 runs (107 atoms): 769 to 1,540 s each on 16 vCPUs (AMD EPYC, Intel Xeon)."]}